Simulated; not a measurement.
{"material": "amorphous C₉₅H₅ at 2.440 g/cm³", "nominal_atomic_percent": {"C": 95.0, "H": 5.0}, "how_its_cells_were_made": "Learned potentials (NEPs) cooled 6 melts of about 105 atoms (starting temperature 4000 K) at 140 to 560 K/ps, at the stated density. Of several coolings of each, the amorphous one of lowest energy was annealed by the learned potential PET-MAD. The amorphous ones were 3 from NEP89. VASP, in r²SCAN+rVV10 without spin, then relaxed each glass's atoms at 0 K. Springs hindered gas molecules from forming while it was hot. The density is an input. So fast a quench leaves far more dangling bonds than a real film has, and the composition may really crystallise or unmix.", "cells": 3, "density": {"method": "It's an input.", "g_per_cm3": 2.44}, "pressure": {"method": "The static pressure at that density, in r²SCAN+rVV10 by our DFT code.", "known_error": "It was within 1.5 GPa of VASP's in 19 films. It depends on the quench, and isn't a prediction of a deposited film's stress.", "gpa": 4.9}, "thermal_conductivity": {"method": "Calculated by the harmonic theory of Allen and Feldman, in r²SCAN+rVV10 without spin, by our plane-wave PAW DFT code. That relaxed each cell's atoms again at its volume, to 0.003 eV/Å, and found its force constants by perturbation theory, at 500 eV and the k-point (¼, ¼, ¼). They were interpolated to 4×4×4 wavevectors. The long-ranged forces of the Born charges are left out in every cell, where the filled and empty levels at that k-point, which may be a defect's, lie within 0.5 eV, and the levels there are smeared by 0.05 eV. A mode's diffusivity sums its couplings to the others by the heat flux, and we gave that sum's delta function a Gaussian's standard deviation of 2.6 to 2.7 meV, which is four spacings of the lower half of the modes. The modes have Bose–Einstein statistics, and the structure is frozen at every temperature. Anharmonicity, the long free paths of sound waves, any electrons' heat and a film's interfaces are left out.", "known_error": "It failed its check, and can read far too low. For 17 films of silicon nitride, silicon and carbon at room temperature, it gave a median 0.7 of the measured value, and 0.4 to 1.0 for eight in ten. It told them apart no better than one constant does. Hydrogenated silicon came out at a third of the measured value, and a bulk diamond-like carbon at under a tenth. Three carbon films read 0.8 to 1.5 at room temperature, and 0.4 to 0.9 at 100 K.", "numerical_tests": "In tests on ten networks' cells, more k-points moved the value at 300 K by 1% or less, and the Born charges' forces by up to 3%. Twice the atoms raised silicon's by 11%. VASP's force constants, with our own sum, agreed within about 1% in one cell.", "cautions": ["Some of these results are doubtful; see the notes after them."], "at_300_k_w_per_m_k": 1.93, "its_standard_error_over_the_cells": 0.03, "by_cell_at_300_k_w_per_m_k": {"1": 1.9, "2": 1.99, "3": 1.89}, "thermal_diffusivity_at_300_k_mm2_per_s": 1.03, "by_temperature_w_per_m_k": {"100 K": 0.472, "150 K": 0.869, "200 K": 1.26, "250 K": 1.62, "300 K": 1.93, "400 K": 2.39, "500 K": 2.71, "600 K": 2.93}, "notes_on_the_results": {"cautions": ["In every cell, halving or doubling the Gaussian changes the value at 100 K by 23 to 24%."]}}, "minimum_thermal_conductivity": {"method": "Cahill and Pohl's formula, for comparison, with the speeds of sound from Voigt's averages of VASP's r²SCAN+rVV10 elastic constants. For those a learned potential proposed how the ions follow a strain.", "known_error": "For 17 films, the value at 300 K was a median 0.75 of the measured one, and 0.55 to 1.5 for eight in ten. It told them apart no better than one constant does.", "longitudinal_and_transverse_speeds_km_per_s": [12.8, 7.23], "at_300_k_w_per_m_k": 1.9, "at_high_temperature_w_per_m_k": 3.9}, "thermodynamics": {"method": "Our harmonic sums over the same r²SCAN+rVV10 modes of our DFT code, at constant volume.", "known_error": "They weren't checked against measurements. They leave out anharmonicity, expansion, the glass transition and the configurational entropy.", "heat_capacity_j_per_g_k": {"100 K": 0.119, "150 K": 0.264, "200 K": 0.431, "250 K": 0.601, "300 K": 0.765, "400 K": 1.06, "500 K": 1.29, "600 K": 1.47}, "vibrational_entropy_at_300_k_j_per_k_and_mole_of_atoms": 5.24, "zero_point_energy_mev_per_atom": 174.0}, "vibrations": {"method": "Our sums over the same harmonic r²SCAN+rVV10 modes and Allen–Feldman diffusivities of our DFT code, with the cells pooled. A participation ratio is 1 where all atoms share a mode's energy equally.", "known_error": "They weren't checked against measurements. In four cells of various glasses, VASP's wavenumbers agreed within about 5 cm⁻¹ (root mean square). So small a cell describes the lowest band poorly, and overstates a localised mode's participation ratio.", "columns": ["per cent of the modes", "their mean diffusivity in mm²/s", "per cent of the conductivity at 300 K", "their mean participation ratio at Γ"], "by_wavenumber_per_cm": {"0 to 200": [2.8, 2.183, 16.3, 0.44], "200 to 400": [10.9, 1.246, 31.7, 0.45], "400 to 600": [14.6, 0.971, 24.9, 0.48], "600 to 800": [18.0, 0.809, 17.3, 0.49], "800 to 1000": [11.7, 0.766, 6.6, 0.38], "1000 to 1200": [11.2, 0.498, 2.3, 0.33], "1200 to 1400": [14.6, 0.231, 0.8, 0.28], "1400 to 1600": [11.0, 0.096, 0.1, 0.17], "1600 to 1800": [3.1, 0.023, 0.0, 0.06], "2200 to 2400": [0.1, 0.0, 0.0, 0.02], "2800 to 3000": [0.3, 0.005, 0.0, 0.01], "3000 to 3200": [0.8, 0.0, 0.0, 0.01], "3200 to 3400": [0.7, 0.0, 0.0, 0.01]}}, "notes_on_the_results": {"remarks": ["3 of the 6 melts ended with crystallites or stacked layers, and are left out."]}, "run_times": ["r²SCAN+rVV10 relaxation, perturbation theory and Allen–Feldman sums in our DFT code, 3 runs (105 to 106 atoms): 334 to 415 s each on 16 vCPUs (AMD EPYC, Intel Xeon)."]}